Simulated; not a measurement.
{"material": "amorphous Si₆₃Al₁₅Sr₁₂Li₁₀ oxide", "nominal_atomic_percent": {"Al": 5.65, "Li": 3.77, "O": 62.34, "Si": 23.73, "Sr": 4.52}, "how_its_cells_were_made": "The learned potential PET-MAD-S 1.6 cooled 6 melts of about 101 atoms (starting temperature 4200 to 4500 K) at 120 K/ps, with its pressure corrected to DFT's, to 45% of their starting temperature, and then to 300 K in a few ps. VASP, in r²SCAN+rVV10 without spin, then relaxed each glass's atoms and volume at 0 K. Springs kept the hot anions from pairing. So fast a quench leaves more disorder than a real glass has, and the composition may really crystallise or unmix.", "cell": "Number 2 of 6. One cell's values scatter about the glass's.", "atoms_in_the_cell": {"Al": 6, "Li": 4, "O": 64, "Si": 24, "Sr": 5}, "structure": {"method": "A learned potential's quench, last relaxed in r²SCAN+rVV10 by our DFT code.", "cubic_cell_side_angstrom": 11.154, "positions_angstrom": {"Al": [[3.5, 7.73, 9.59], [10.24, 5.77, 11.0], [10.8, 0.65, 4.53], [10.72, 10.45, 9.01], [1.35, 3.85, 0.27], [2.83, 2.76, 7.62]], "Li": [[3.65, 5.67, 1.87], [9.11, 9.65, 11.07], [1.43, 7.06, 7.09], [6.69, 7.49, 2.25]], "O": [[10.35, 0.1, 10.56], [10.11, 8.85, 9.32], [3.12, 2.06, 3.11], [2.91, 4.62, 0.08], [9.84, 0.23, 7.83], [3.34, 4.69, 3.98], [4.38, 6.2, 9.72], [1.11, 2.27, 7.76], [9.88, 2.39, 9.41], [2.04, 7.28, 1.74], [4.72, 9.49, 3.72], [10.86, 7.22, 0.58], [7.27, 10.01, 7.46], [6.72, 8.07, 0.44], [3.18, 3.24, 6.03], [10.55, 7.07, 7.25], [8.81, 5.26, 0.75], [3.09, 7.8, 7.85], [7.47, 1.93, 5.19], [4.13, 1.88, 0.2], [6.73, 2.22, 0.72], [1.92, 7.79, 10.29], [5.77, 0.69, 3.45], [0.95, 3.78, 4.55], [10.02, 4.91, 3.12], [0.95, 9.51, 1.0], [1.76, 5.39, 6.42], [9.11, 2.72, 7.08], [0.81, 0.39, 5.81], [8.06, 7.65, 8.25], [9.56, 9.85, 1.86], [0.45, 0.11, 2.95], [4.84, 3.81, 1.97], [8.46, 4.47, 5.36], [3.51, 3.77, 8.79], [0.18, 8.56, 3.29], [7.77, 6.17, 3.03], [0.85, 2.14, 0.02], [5.66, 8.0, 7.71], [5.34, 3.09, 4.36], [5.4, 10.27, 1.29], [7.95, 3.51, 2.56], [5.44, 4.11, 10.63], [0.25, 4.67, 10.39], [2.61, 8.12, 4.11], [6.89, 10.22, 10.17], [9.47, 10.61, 4.36], [9.49, 6.19, 9.48], [4.53, 7.43, 5.51], [7.25, 9.66, 3.08], [1.09, 4.24, 1.92], [4.08, 9.8, 6.49], [1.16, 10.7, 8.39], [8.18, 0.84, 2.44], [4.89, 6.94, 2.97], [9.97, 2.19, 4.64], [9.47, 2.27, 0.78], [0.84, 6.17, 3.83], [3.03, 0.93, 7.35], [7.58, 1.19, 8.71], [4.5, 8.95, 10.33], [5.22, 0.97, 5.98], [5.2, 0.11, 8.45], [7.45, 7.81, 5.71]], "Si": [[6.76, 10.95, 8.71], [0.45, 4.64, 3.29], [8.08, 2.2, 1.6], [5.84, 9.33, 11.13], [3.98, 4.66, 10.03], [4.41, 0.12, 7.04], [8.77, 2.89, 5.44], [8.6, 4.99, 2.34], [8.61, 10.56, 3.03], [1.14, 7.92, 0.49], [1.43, 7.52, 3.23], [10.47, 1.71, 10.8], [5.25, 2.9, 0.62], [1.31, 0.7, 7.28], [5.97, 1.65, 4.74], [4.04, 3.3, 3.33], [2.3, 4.37, 5.32], [5.78, 10.34, 2.87], [4.28, 8.25, 6.9], [9.67, 7.5, 8.52], [7.15, 8.41, 7.14], [11.15, 9.86, 2.3], [4.22, 7.97, 3.98], [9.08, 1.58, 8.22]], "Sr": [[6.2, 5.5, 4.75], [9.51, 6.82, 4.91], [6.96, 6.17, 10.17], [2.55, 0.66, 1.34], [10.93, 4.41, 7.95]]}}, "density": {"method": "The volume that VASP's r²SCAN+rVV10 gave after the learned potential's quench.", "known_error": "It was 4% from the measured density (root mean square) in 45 oxide glasses and dense films.", "g_per_cm3": 2.78}, "thermal_conductivity": {"method": "Calculated by the harmonic theory of Allen and Feldman, in r²SCAN+rVV10 without spin, by our plane-wave PAW DFT code. That relaxed the cell's atoms again at its volume, to 0.003 eV/Å, and found its force constants by perturbation theory, at 500 eV and Γ. They were interpolated to 4×4×4 wavevectors, with the long-ranged forces of the Born charges. A mode's diffusivity sums its couplings to the others by the heat flux, and we gave that sum's delta function a Gaussian's standard deviation of 1.4 meV, which is four spacings of the lower half of the modes. The modes have Bose–Einstein statistics, and the structure is frozen at every temperature. Anharmonicity, the long free paths of sound waves, any electrons' heat and a film's interfaces are left out.", "known_error": "It usually reads low, and it failed its check on films. For about 55 bulk oxide glasses at room temperature, it gave a median 0.8 of the measured value, and 0.65 to 1.1 for eight in ten. About a quarter of those were measured as diffusivities, which we multiplied by our own heat capacities. For 19 oxide and nitride films the median was 0.8 too, but that range was 0.5 to 1.6, and it predicted the changes between one laboratory's films no better than assuming none. In–Zn and In–Ga–Zn oxides read 0.45 to 0.75, and no oxide of Hf or Zr could be checked. Other temperatures are nearly unchecked, and the cold values can be much lower still, as Si₃N₄'s was at 100 K.", "at_300_k_w_per_m_k": 0.885, "along_x_y_and_z_at_300_k_w_per_m_k": [0.946, 0.79, 0.917], "by_temperature_w_per_m_k": {"100 K": 0.444, "150 K": 0.617, "200 K": 0.736, "250 K": 0.821, "300 K": 0.885, "400 K": 0.97, "500 K": 1.02, "600 K": 1.06}}, "dielectric_response": {"method": "Perturbation theory in r²SCAN+rVV10 by our DFT code, on a shifted 2×2×2 mesh, with the ions' part from the harmonic modes at Γ. One soft mode can dominate that part in a cell.", "known_error": "These weren't themselves checked against measurements. In 356 oxide cells both constants were a median 2% above those of a method in VASP, whose static constant erred by about 25% against measured oxides. That one was 1.6 to 1.8 times too high for five of nine films with much La or Zr, and only 0.4 to 0.6 of the four highest measured constants, those of Nb₂O₅, SrTa₂O₆, LaLuO₃ and a bismuth borate.", "electronic_dielectric_constant": 2.43, "static_dielectric_constant": 6.26, "mean_born_charges_e": {"Al": 2.65, "Li": 1.1, "O": -1.68, "Si": 3.13, "Sr": 2.42}}, "run_times": ["r²SCAN+rVV10 relaxation, perturbation theory with a field and Allen–Feldman sums in our DFT code (103 atoms): 446 s on 16 vCPUs (AMD EPYC)."]}